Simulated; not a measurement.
{"formula": "Cs2HgTe", "space_group": "Fm-3m", "property": "refractive index and optical absorption", "method": {"name": "r²SCAN+rVV10 by independent particles, moved to HSE06's gap, without excitons, local fields, phonons or spin–orbit coupling", "program": "dft", "known_error": "In our tests on 54 crystals with direct gaps over 1.2 eV, it missed the refractive index measured below the gap by 3% on average, while Abbe numbers were about a quarter too high, and absorption near the edge was often only half the measured."}, "notes": ["The onsets share the error of HSE06's gap. In our tests on 150 semiconductors to which it gave 1 to 4 eV, HSE06 missed the measured gap by 0.3 eV on average, and was up to about 1 eV too narrow in ionic ones.", "Coordinates of k are in the reciprocal axes of the conventional cell.", "The remaining notes are on the crystal's structure and ground state.", "The gap in r²SCAN+rVV10 is typically 20 to 30% too narrow, by our tests.", "With spin–orbit coupling a gap in r²SCAN+rVV10 is usually too narrow, so it needn't be nearer the real one than the gap without."], "caution": "Some of these results are doubtful; see the notes after them.", "structure": {"cell": {"a": 8.855}, "sites": [["Cs", "8c", 0.25, 0.25, 0.25], ["Hg", "4a", 0, 0, 0], ["Te", "4b", 0.5, 0.5, 0.5]], "relaxed_in": "r²SCAN+rVV10", "starting_structure": "a calculated one from the Materials Project"}, "values": {"refractive_index_at_long_wavelengths": 2.39, "electronic_permittivity": 5.71, "refractive_index_at_589_nm": 2.8, "abbe_number": null, "onset_of_direct_absorption_at_1_per_μm_eV": 2.68, "onset_above_band_gap_eV": 0.25, "onset_of_direct_absorption_at_10_per_μm_eV": 2.69, "direct_absorption_at_589_nm_per_μm": 0, "efficiency_of_an_ideal_solar_cell_0.5_μm_thick_by_direct_absorption_percent": 8.2}, "ground_state": {"method": "r²SCAN+rVV10", "program": "dft", "energy_above_hull_meV_per_atom": 12, "magnetic_order": "none"}, "notes_on_the_results": {"notes": ["Every transition is moved up by 0.37 eV, which makes the least direct gap 2.68 eV, as in HSE06. The band gap in HSE06 is 2.44 eV, and without phonons nothing is absorbed between the two.", "The transition across r²SCAN+rVV10's least direct gap, at a point near k = (0.48, 0, 0), is allowed: its Kane energy 2|p|²/m is 3.95 eV, as a mean over polarisations.", "Up to 10 eV, the mean ε₂, smoothed by 0.1 eV, has peaks of 14 at 3.3 eV and 9.3 at 6.8 eV.", "The index rises by 0.6615 from 656 to 486 nm, for an Abbe number of 2.7, which doesn't count, since the crystal absorbs at or near those wavelengths.", "Sunlight (AM1.5G) offers 7.0 mA/cm² above the band gap of 2.44 eV, of which a film 500 nm thick on a mirror, with no reflection at its front, absorbs 4.2 by direct transitions. With only the radiative loss of a perfect absorber with that gap, a film's efficiency would be 8.2%.", "Spin–orbit coupling, which is left out, narrows the least direct gap by 0.30 eV, and may move the onsets by as much. A solar cell's efficiency could be far from this one."]}, "run_times": {"this_property": ["HSE06 single point with band energies (4 atoms, 4×4×4 k-mesh, bands at 2 k-points): 9 s on 16 vCPUs (AMD EPYC).", "r²SCAN+rVV10 single point with independent-particle optics (4 atoms, 5×5×5 k-mesh, 57 bands, k·p interpolation between the k-points): 24 s on 4 vCPUs (Intel Xeon).", "r²SCAN+rVV10 single point with independent-particle optics (4 atoms, 5×5×5 k-mesh, 1 k-point for the optics, 10 empty bands): 15 s on 4 vCPUs (Intel Xeon).", "Together these used 5.0 vCPU-minutes."]}}